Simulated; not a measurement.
{"formula": "CrZrSbO6", "space_group": "P4_2nm", "property": "magnetic ground state among collinear orders", "method": {"name": "r²SCAN+U (U = 1 eV on Cr)", "program": "dft", "known_error": "On oxides and halides with a U in our tests, it told rightly whether a magnet has a net moment or is an antiferromagnet in 158 of 184, missed measured ordered moments by 0.3 μB on average, and gave an order to 10 of 11 that really have none. Its competing phases and elements may have used one too. Put on one zero, their energies agreed within 0.13 meV per atom in nine of ten, but about one magnetic run in fifty ended in another state."}, "notes": ["The moments are spins alone, and a site's is that within a sphere whose radius is about 0.4 of its atom's shortest bond.", "The values with spin–orbit coupling rest on a further run, with no atom moved and the spins started along c. All the others leave it out.", "In our tests on oxides, the gap in r²SCAN with a U missed measured ones by 0.5 eV on average, and was about as often too wide as too narrow."], "caution": "Some of these results are doubtful; see the notes after them.", "values": {"magnetic_order": "antiferromagnetic", "kind_of_order_is_decided_in_this_method": true, "net_moment_μB_per_formula_unit": 0.0, "site_moments_μB": {"Cr": [2.46, -2.46]}, "with_spin_orbit": {"sizes_of_spin_moments_μB": {"Cr": 2.45}}, "without_it_on_the_same_k_points": {"sizes_of_spin_moments_μB": {"Cr": 2.46}}, "list_of_orders": [{"order": "the ground state's order (spins opposed in all of the Cr–Cr pairs at 4.71 Å and half at 5.74 Å)", "energy_meV_per_magnetic_atom": -2.0}, {"order": "spins opposed in half of the Cr–Cr pairs at 4.71 Å and half at 5.74 Å", "energy_meV_per_magnetic_atom": -1.8}, {"order": "spins opposed in none of the Cr–Cr pairs at 4.71 Å and all at 5.74 Å", "energy_meV_per_magnetic_atom": -1.1}, {"order": "spins opposed in none of the Cr–Cr pairs at 4.71 Å and half at 5.74 Å", "energy_meV_per_magnetic_atom": -0.6}, {"order": "parallel spins", "energy_meV_per_magnetic_atom": 0}]}, "structure": {"cell": {"a": 4.709, "c": 9.357}, "sites": [["Cr", "2a", 0, 0, 0], ["Zr", "2a", 0, 0, 0.3304], ["Sb", "2a", 0, 0, 0.6658], ["O", "4c", 0.186, 0.186, 0.832], ["O", "4c", 0.1981, 0.1981, 0.5068], ["O", "4c", 0.2007, 0.2007, 0.1618]], "relaxed_in": "r²SCAN+U (U = 1 eV on Cr)", "starting_structure": "a calculated one from the Alexandria database"}, "ground_state": {"method": "r²SCAN+U", "program": "dft", "energy_above_hull_meV_per_atom": 43}, "notes_on_the_results": {"notes": ["By their coarse meshes of k-points, the list's energies can be several meV off.", "Spins are opposed in all of the Cr–Cr pairs at 4.71 Å and in half at 5.74 Å. The spins form (111) layers 1.6 Å apart, two up and two down.", "This is the lowest state found from eight collinear starts. The list's distances and energies, per Cr, are from rougher runs with fewer k-points, on the structure relaxed from parallel spins. With the full k-points, and relaxed only where that promised a gain, this state lies 2.0 meV per Cr below parallel spins. Relaxing this order promised next to no gain, so its structure is the one to which the parallel start relaxed. The list leaves out the state without moments, which lies at +2961."]}}